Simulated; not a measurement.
{"formula": "BaMgF4", "space_group": "Cmc2_1", "property": "lattice thermal conductivity", "of": {"temperature_K": 300}, "method": {"name": "the phonons' Boltzmann equation with three-phonon, four-phonon and isotope scattering, and wave-like tunnelling between branches, on forces from r²SCAN", "program": "The DFT code, phono3py 4.13 and FourPhonon 1.3, with our own scripts for the force constants", "known_error": "In our test of r²SCAN near 300 K on 7 crystals with such strongly damped phonons, it was typically a factor of 1.4 from the measured value, and mostly too low."}, "notes": ["The conductivity is a mean over directions, for the perfect lattice as it is at 0 K, whether or not that survives to this temperature.", "The force constants were fitted to the forces in 118 randomly displaced supercells, with Born charges found by perturbation theory with r²SCAN.", "The strongest bonds set the cubic forces' share, which says little of a loosely held atom.", "The carriers' medians are weighted by the heat that each mode carries, and that of the free path needn't be the product of the other two. These medians follow whichever modes still carry the heat, so more scattering can raise them.", "Branches are counted from the lowest at each wavevector.", "The phonons' mesh has 702 wavevectors, and a listed mode's share of the heat is that of all its equivalent wavevectors together. The modes nearest Γ also stand for the longer waves that the mesh misses, so their shares, and those of the lowest frequencies, depend on the mesh. The four-phonon rates are sampled at random, so the lifetime and share of a mode that is scattered mostly that way can be far off.", "Tunnelling between branches is in the conductivity, and is left out of the shares of the heat and of the medians.", "The grains' walls are taken to scatter every phonon. The values by axis within one grain have the bulk crystal's tunnelling.", "An element's sites are numbered in the order in which the structure lists them.", "Wavevectors q are in the reciprocal axes of the conventional cell.", "The remaining notes are on the crystal's structure and ground state.", "The gap of a halide in r²SCAN is typically 25 to 35% too narrow, by our tests."], "caution": "Some of these results are doubtful; see the notes after them.", "structure": {"cell": {"a": 4.124, "b": 14.477, "c": 5.819}, "sites": [["Ba", "4a", 0, 0.148, 0], ["Mg", "4a", 0, 0.4141, 0.0366], ["F", "4a", 0, 0.079, 0.5453], ["F", "4a", 0, 0.3039, 0.2337], ["F", "4a", 0, 0.333, 0.772], ["F", "4a", 0, 0.4753, 0.3462]], "relaxed_in": "r²SCAN", "starting_structure": "a measured one from the Crystallography Open Database"}, "values": {"conductivity_W_per_m_K": 1.6, "conductivity_by_axis_W_per_m_K": {"a": 1.9, "b": 1.2, "c": 1.8}, "isotopically_pure_conductivity_W_per_m_K": 1.7, "conductivity_in_100_nm_grains_W_per_m_K": 1.3, "conductivity_by_axis_within_one_100_nm_grain_W_per_m_K": {"a": 1.6, "b": 0.97, "c": 1.4}, "frequency_below_which_heat_is_carried_in_100_nm_grains_cm-1": {"50%": 56, "90%": 309}, "percent_of_heat_by_the_lowest_three_branches_in_100_nm_grains": 56, "lattice_thermal_diffusivity_mm2_per_s": 0.66, "isochoric_heat_capacity_MJ_per_m3_K": 2.48, "heat_carriers": {"median_free_path_nm": 14, "median_speed_km_per_s": 2.4, "median_lifetime_ps": 5.5, "percent_of_heat_capacity_that_carries_half_the_heat": 0.42}, "frequency_below_which_heat_is_carried_cm-1": {"50%": 43, "90%": 276}, "percent_of_heat_by_frequency_cm-1": {"0 to 50": 58, "50 to 100": 13, "100 to 150": 7, "150 to 200": 5, "200 to 250": 5, "250 to 300": 5, "300 to 350": 2, "350 to 400": 2, "over 400": 3}, "percent_of_heat_by_branch": {"1": 11, "2": 42, "3": 14, "4": 2, "5": 1, "6": 2, "7 to 36": 28}, "modes_that_carry_the_most_heat": [{"branch": 2, "at": "q = (1/13, 0, 0)", "equivalent_wavevectors": 2, "frequency_cm-1": 21, "speed_km_per_s": 3.3, "lifetime_ps": 61, "percent_of_heat": 6.3}, {"branch": 2, "at": "q = (0, 0, 1/9)", "equivalent_wavevectors": 2, "frequency_cm-1": 22, "speed_km_per_s": 3.4, "lifetime_ps": 51, "percent_of_heat": 5.6}, {"branch": 2, "at": "q = (0, 1/3, 1/9)", "equivalent_wavevectors": 4, "frequency_cm-1": 30, "speed_km_per_s": 3.0, "lifetime_ps": 29, "percent_of_heat": 4.8}, {"branch": 2, "at": "q = (0, 1/3, 0)", "equivalent_wavevectors": 2, "frequency_cm-1": 21, "speed_km_per_s": 2.7, "lifetime_ps": 51, "percent_of_heat": 4.5}, {"branch": 3, "at": "q = (0, 0, 1/9)", "equivalent_wavevectors": 2, "frequency_cm-1": 30, "speed_km_per_s": 4.6, "lifetime_ps": 19, "percent_of_heat": 3.8}, {"branch": 3, "at": "q = (1/13, 0, 0)", "equivalent_wavevectors": 2, "frequency_cm-1": 34, "speed_km_per_s": 5.4, "lifetime_ps": 12, "percent_of_heat": 3.1}, {"branch": 2, "at": "q = (1/13, 1/3, 1/9)", "equivalent_wavevectors": 8, "frequency_cm-1": 32, "speed_km_per_s": 2.7, "lifetime_ps": 9.1, "percent_of_heat": 2.1}, {"branch": 2, "at": "q = (1/13, 1/3, 0)", "equivalent_wavevectors": 4, "frequency_cm-1": 28, "speed_km_per_s": 3.0, "lifetime_ps": 12, "percent_of_heat": 2.0}], "heat_capacity_weighted_anharmonic_linewidth_percent_of_frequency": 6.1, "cubic_forces_at_classical_thermal_displacements_percent_of_harmonic": 19, "four_phonon_percent_of_heat_carrying_phonons_scattering": 16, "tunnelling_percent_of_conductivity": 27}, "ground_state": {"method": "r²SCAN", "program": "dft", "energy_above_hull_meV_per_atom": 4, "magnetic_order": "none"}, "notes_on_the_results": {"notes": ["The conductivity would be 21% higher without four-phonon scattering, and unchanged in the relaxation-time approximation.", "Our own correction for the longest sound waves, which phono3py's mesh samples poorly, gives 12% of the conductivity.", "Tunnelling isn't calculated again for the mean values without four-phonon scattering, with one isotope of each element and in grains, but is held at 0.44 W/(m K).", "By the fitted force constants, the lowest optical mode at Γ is 56 cm⁻¹, with 58% of its kinetic energy on Ba and 38% on F (17% on F3); and the lowest mode of the waves that double the cell, at q = (1/2, 1/2, 1/2), is 32 cm⁻¹, with 77% of its kinetic energy on Ba and 22% on F (11% on F1). Under 40 cm⁻¹ the fit can be off by tens of cm⁻¹, and can hide a weak instability.", "At 300 K its phonons are strongly damped. Heat then also shifts their frequencies, which is left out, and can change the value by a third or more.", "A separate calculation of its harmonic spectrum, by frozen waves, found no imaginary mode at its own wavevectors."]}, "run_times": {"this_property": ["Drawing of randomly displaced supercells: 2 s on 4 vCPUs (AMD EPYC).", "r²SCAN single point, 83 runs: from 6 s (36 atoms, 6 k-points) to 51 s (60 atoms, 4 k-points) on 4 vCPUs, summing to 22 min.", "r²SCAN single point, 39 runs (60 atoms): from 5 s to 17 s (both of those: 2×2×2 k-mesh) on 16 vCPUs, summing to 5.8 min.", "r²SCAN DFPT permittivity and Born charges with their ground state (12 atoms, 48 k-points, further k-points of its own for the field's response): 16 s on 4 vCPUs (Intel Xeon 6975P-C).", "phono3py and FourPhonon, phonon Boltzmann transport with three-phonon scattering and randomly sampled four-phonon processes, after a fit of force constants to given forces (12 atoms, 702 three-phonon q-points): 3.6 min on 16 vCPUs (AMD EPYC).", "Together these used 4.0 vCPU-hours."]}}